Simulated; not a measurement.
{"formula": "MoPt", "space_group": "Pmma", "property": "an error bar on a formation energy", "method": {"name": "BEEF-vdW's ensemble, starting from the crystal as relaxed in r²SCAN", "program": "VASP 6.6.1", "settings": {"compare": "elements"}, "run_in": "BEEF-vdW", "as_run": ["Energies in BEEF-vdW, by VASP. Each spread is one standard deviation over its ensemble of functionals, with the structures and densities held.", "The crystal was relaxed again in BEEF-vdW, without spin, as its ground state had no moments, and its volume grew by 2.7%."], "by_quantity": ["formation energy: BEEF-vdW, with its ensemble's spread"], "in_general": "The crystal, its elements and competing phases are relaxed in BEEF-vdW, which has an ensemble of variants (Wellendorff et al., 2012). All variants are GGAs with the same dispersion, so their spread misses shared errors. Of our 124 nonmagnetic compounds, 65% had a measured enthalpy within one spread. BEEF-vdW's formation enthalpies averaged 0.18 eV per atom too shallow for insulators, 0.12 for carbides, nitrides and borides, and about right for intermetallics. VASP gives the energies, their parts, forces and stresses, and ASE makes the ensemble's members from the parts. Our own scripts step the structures to their minima, take differences between phases, and work out the members' spread and shares."}, "notes": ["Energies in BEEF-vdW, by VASP. Each spread is one standard deviation over its ensemble of functionals, with the structures and densities held.", "It wasn't set against any competing phase."], "structure": {"cell": {"a": 4.476, "b": 2.729, "c": 4.952}, "sites": [["Mo", "2e", 0.25, 0, 0.1623], ["Pt", "2f", 0.25, 0.5, 0.6632]], "relaxed_in": "r²SCAN", "starting_structure": "a calculated one from the Materials Project"}, "values": {"formation_energy_in_BEEF-vdW_in_eV_per_atom": -0.287, "spread_of_the_formation_energy_over_BEEF-vdW's_ensemble_in_eV_per_atom": 0.111}, "notes_on_the_results": {"notes": ["The crystal was relaxed again in BEEF-vdW, without spin, as its ground state had no moments, and its volume grew by 2.7%.", "Formation energy: −0.287 eV per atom, with a spread of 0.111, from bcc Mo (space group Im-3m) and fcc Pt (space group Fm-3m, ferromagnetic in BEEF-vdW, unlike the real metal)."], "on_the_method": {"uncertainty_of_the_calculation": {"formation energy": "0.11 eV per atom"}}}, "run_times": {"this_calculation": ["VASP, BEEF-vdW single point (4 atoms, 90 k-points, light settings): 17 s on 16 vCPUs (Intel Xeon).", "The learned potential PET-OMat, finite-difference Hessian to precondition DFT's relaxation, 2 runs (4 atoms): 8 to 9 s each on 4 vCPUs (AMD EPYC).", "VASP, BEEF-vdW relaxation, 2 runs (4 atoms, 3 steps): 90 s (320 k-points) and 6.5 min (1,728 k-points) on 16 vCPUs (AMD EPYC).", "VASP, BEEF-vdW single point with its error ensemble, 3 runs: from 14 s (1 atom, 19×19×19 k-mesh) to 2.4 min (4 atoms, 1,728 k-points) on 16 vCPUs, summing to 3.1 min.", "Together these used 3.1 vCPU-hours."]}}